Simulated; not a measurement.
{"material": "amorphous SiO₂/largely crystalline HfO₂ with an oxide layer of 75% Sr and 25% B", "family": "dipole layers between amorphous silica and largely crystalline hafnia", "design": {"dopant": "B", "codopant": "Sr", "share": 75}, "added_cations_1e14_per_cm2": {"B": 1.81, "Sr": 5.44}, "method": "Learned potentials made this structure. NEP89 quenched the two films, and PET-MAD relaxed them, and then, with every mass set to 25 u, melted the middle of the stack at 5000 K, held it at 3200 K for 4.5 ps, cooled it to 1400 K in 9 ps and then to 100 K, and relaxed it. r²SCAN at 500 eV (PAW, Γ point, dipole correction) then relaxed it for up to 12 steps, towards 0.12 eV/Å. Atoms tagged 0 stayed where the potentials put them, and those tagged 2 moved as one body. The undoped stacks' and crystalline oxides' values were calculated beforehand in the DFT code, with the same PAW files. A threshold shift is the vacuum step of a blank, which is the same stack with a layer of HfO₂, less this stack's.", "check_against_measurements": "This method missed its check: for six elements, differences between mean shifts were 0.32 V off, where 0.25 was allowed and predicting no change gives 0.44. That supports a large change's direction, and not its size. The other quantities are unchecked. No measured shift was compared for B. Measured with Sr alone, in other stacks: the most negative of five caps of unknown dose (Kirsch et al., Applied Physics Letters, 2008), whose shifts were 0.25 to 0.6 V in size (Sivasubramani et al., VLSI Symposium 2007).", "limits": "There is no silicon channel, gate metal or fixed charge, and the layer was put at the interface by hand. The potentials have no explicit long-range electrostatics. PET-MAD's energies favour large dipoles more than r²SCAN's do, so it probably exaggerates differences between layers. The slab's free faces can set its gap. The melt's height is fixed by an assumed volume for each oxide, which the added thickness mostly repeats.", "note": "This is one small glass. Its step scatters from glass to glass by 0.6 to 1.2 V, depending on the layer, so only the mean of many is a prediction. A state's shares are as the DFT code divides it among the atoms, and another division would give other shares.", "zero_of_the_shifts": "The blank only adds HfO₂ to HfO₂, which should shift nothing, yet its vacuum step lies 0.26 ± 0.05 V from that of the stack with no layer, for an unknown cause. So the zero of these shifts is unsure by about that much, and those from the blank were mostly more negative than the measured ones.", "threshold_shift_of_all_cells_V": {"mean": -0.932, "standard_error": 0.089, "cells": 127, "mean_from_the_stack_with_no_layer": -0.661}, "r2SCAN": {"vacuum_step_hafnia_less_silica_eV": -2.594, "slab_gap_eV": 1.955, "highest_filled_state_shares": {"Si": 0.07, "O": 0.93, "Hf": 0.0, "Sr": 0.0, "B": 0.0}, "lowest_empty_state_shares": {"Si": 0.0, "O": 0.4, "Hf": 0.6, "Sr": 0.0, "B": 0.0}, "threshold_shift_V": 0.682, "largest_force_left_eV_per_angstrom": 0.083, "dopants": {"B": {"effective_coordination_number": 2.99, "oxygen_bond_angstrom": 1.377, "share_of_its_oxygens_on_Si": 0.17, "share_of_its_oxygens_on_Hf": 0.83}, "Sr": {"effective_coordination_number": 4.86, "oxygen_bond_angstrom": 2.551, "share_of_its_oxygens_on_Si": 0.83, "share_of_its_oxygens_on_Hf": 0.35}}, "Si_O_Si_bridges": 40, "oxygens_on_one_Si": 16, "O_O_bonds": 0}, "structure_from_the_learned_potentials": {"cell_angstrom": [10.5, 10.5, 29.0], "elements": "Si Si O O O O Si Si O Si Si Si O O Si O O O O O Si Si Si O Si Si O O Si Si O Si O O O O O Si Si O O O O O O O O O O O Si O Si O O O Si O O O Si O O O O O O O O Si Si O O O O O O O O Hf Hf O Hf Hf O O Hf O O Hf Hf O O O Hf O O O O O O O Hf O O Hf Hf Hf Hf O O Hf Hf O O O Hf Hf O O O O O O Hf O O Hf Hf O O O O Hf O O Hf O O O Hf O Hf O Sr Sr Sr Sr O O O Sr O B B Sr O O O O O", "tags": "01010001011101111101010101100000111011110001101110110101101000011001101012222211222222211221121212121111111222211221222111212212121221111122111111111111111111111", "positions_angstrom": [[0.085, 1.847, 6.294], [1.091, 8.2, 9.365], [5.733, 1.923, 8.956], [2.997, 2.904, 12.41], [9.48, 2.924, 5.662], [9.494, 8.159, 6.233], [8.336, 3.964, 6.289], [1.73, 2.246, 13.237], [6.788, 7.422, 6.004], [3.154, 4.074, 11.277], [6.995, 0.891, 8.683], [7.227, 0.778, 13.59], [6.843, 3.628, 5.715], [5.651, 7.355, 14.107], [5.575, 8.764, 13.401], [4.053, 5.282, 11.753], [9.478, 6.859, 14.382], [1.769, 2.617, 14.819], [8.656, 5.58, 6.185], [0.89, 5.063, 14.3], [0.212, 9.227, 6.584], [9.886, 5.382, 13.783], [4.4, 2.756, 8.561], [9.903, 3.557, 10.031], [8.275, 7.118, 6.665], [8.75, 7.331, 9.813], [1.512, 9.171, 10.575], [4.267, 8.167, 5.222], [3.259, 9.254, 5.972], [3.869, 7.798, 8.341], [1.657, 8.867, 5.861], [5.261, 3.991, 5.976], [7.168, 2.909, 15.84], [9.927, 5.24, 12.161], [1.402, 7.991, 14.993], [4.216, 2.88, 5.35], [6.215, 8.742, 11.874], [5.69, 2.656, 15.202], [0.008, 7.499, 15.596], [3.767, 3.373, 9.902], [1.594, 2.156, 5.744], [10.28, 0.24, 6.097], [2.362, 7.375, 8.768], [4.699, 7.951, 9.678], [1.701, 0.659, 13.02], [8.092, 7.309, 8.286], [8.39, 1.554, 9.42], [6.014, 1.868, 13.766], [7.241, 0.418, 7.241], [3.715, 9.208, 7.543], [8.632, 2.856, 15.145], [8.619, 8.887, 10.54], [5.203, 6.975, 5.901], [8.854, 4.207, 14.28], [8.313, 3.641, 7.87], [4.077, 9.3, 13.232], [7.275, 9.633, 11.058], [0.012, 2.103, 7.895], [10.372, 7.166, 9.721], [4.516, 6.73, 7.341], [3.172, 1.799, 6.021], [5.078, 5.465, 5.276], [3.427, 1.845, 7.632], [1.652, 4.578, 10.889], [7.891, 6.337, 10.655], [3.462, 0.288, 5.465], [4.916, 3.97, 7.588], [4.926, 4.098, 15.018], [6.481, 10.292, 9.847], [9.313, 2.744, 8.763], [0.188, 4.08, 11.339], [0.502, 9.185, 8.203], [3.063, 5.15, 16.003], [4.427, 4.117, 21.965], [1.951, 2.361, 23.723], [4.76, 5.866, 23.777], [10.01, 2.359, 23.778], [1.951, 5.864, 23.724], [7.713, 7.11, 17.987], [9.529, 5.833, 18.449], [3.317, 9.363, 22.25], [7.2, 9.365, 23.721], [5.905, 7.612, 23.351], [0.653, 4.109, 23.352], [4.427, 0.614, 21.966], [1.899, 7.614, 21.764], [0.652, 7.61, 23.351], [3.257, 5.789, 19.974], [0.358, 0.711, 17.963], [0.656, 0.61, 23.353], [8.568, 9.362, 22.25], [8.239, 5.841, 20.158], [5.676, 5.552, 19.946], [9.68, 0.611, 21.965], [1.247, 4.154, 16.121], [7.15, 7.61, 21.764], [3.127, 2.412, 20.062], [1.951, 9.362, 23.723], [0.062, 6.138, 16.592], [7.201, 5.865, 23.724], [0.508, 2.381, 19.864], [3.003, 9.393, 20.177], [6.981, 4.002, 19.674], [5.847, 2.279, 19.244], [2.276, 8.105, 18.002], [1.404, 7.773, 19.705], [1.686, 4.017, 19.593], [3.316, 5.866, 22.25], [5.902, 0.612, 23.352], [4.759, 9.362, 23.777], [7.197, 2.362, 23.722], [4.0, 9.087, 18.169], [9.656, 9.59, 18.256], [10.01, 5.86, 23.775], [1.9, 4.113, 21.767], [7.773, 0.346, 12.091], [8.566, 2.36, 22.251], [8.567, 5.861, 22.25], [4.757, 2.366, 23.778], [8.227, 9.315, 20.008], [0.232, 4.141, 18.059], [0.467, 9.623, 19.895], [9.677, 4.108, 21.966], [8.298, 2.352, 20.114], [3.317, 2.365, 22.25], [7.149, 0.612, 21.766], [10.099, 7.71, 18.773], [5.902, 4.114, 23.353], [9.601, 2.382, 18.329], [7.147, 4.114, 21.767], [4.831, 4.237, 17.407], [1.9, 0.615, 21.765], [9.678, 7.612, 21.963], [6.83, 7.584, 19.628], [4.787, 1.745, 16.187], [4.831, 7.279, 18.855], [7.021, 0.564, 19.66], [8.259, 0.668, 18.082], [4.428, 7.614, 21.963], [10.01, 9.36, 23.777], [1.771, 0.652, 19.611], [0.652, 5.788, 19.828], [4.156, 2.36, 18.038], [2.407, 3.304, 17.744], [5.747, 5.841, 10.079], [3.246, 6.485, 13.906], [3.826, 9.879, 10.893], [6.981, 8.073, 15.932], [8.554, 1.456, 14.244], [0.391, 2.763, 12.33], [3.195, 0.528, 18.089], [2.708, 10.132, 15.128], [5.838, 9.534, 19.187], [4.504, 6.136, 19.524], [4.278, 4.537, 16.194], [10.384, 0.286, 11.398], [9.644, 8.711, 16.353], [6.644, 9.859, 14.179], [8.235, 4.098, 18.185], [9.827, 2.763, 16.22], [4.665, 9.036, 16.387]]}, "structure_after_r2SCAN": {"cell_angstrom": [10.5, 10.5, 29.0], "elements": "Si Si O O O O Si Si O Si Si Si O O Si O O O O O Si Si Si O Si Si O O Si Si O Si O O O O O Si Si O O O O O O O O O O O Si O Si O O O Si O O O Si O O O O O O O O Si Si O O O O O O O O Hf Hf O Hf Hf O O Hf O O Hf Hf O O O Hf O O O O O O O Hf O O Hf Hf Hf Hf O O Hf Hf O O O Hf Hf O O O O O O Hf O O Hf Hf O O O O Hf O O Hf O O O Hf O Hf O Sr Sr Sr Sr O O O Sr O B B Sr O O O O O", "tags": "01010001011101111101010101100000111011110001101110110101101000011001101012222211222222211221121212121111111222211221222111212212121221111122111111111111111111111", "positions_angstrom": [[0.085, 1.847, 6.294], [1.066, 8.137, 9.328], [5.733, 1.923, 8.956], [3.207, 2.768, 12.384], [9.48, 2.924, 5.662], [9.494, 8.159, 6.233], [8.336, 3.964, 6.289], [2.005, 1.923, 13.101], [6.788, 7.422, 6.004], [3.261, 4.012, 11.321], [7.009, 0.918, 8.636], [7.49, 0.385, 13.492], [6.843, 3.628, 5.715], [6.118, 6.932, 13.87], [5.878, 8.389, 13.308], [4.164, 5.202, 11.831], [9.737, 6.346, 14.511], [2.07, 2.097, 14.727], [8.656, 5.58, 6.185], [1.12, 4.509, 14.296], [0.212, 9.227, 6.584], [10.094, 4.869, 13.889], [4.4, 2.756, 8.561], [10.011, 3.449, 10.044], [8.275, 7.118, 6.665], [8.806, 7.194, 9.759], [1.451, 9.04, 10.593], [4.267, 8.167, 5.222], [3.259, 9.254, 5.972], [3.869, 7.798, 8.341], [1.657, 8.867, 5.861], [5.261, 3.991, 5.976], [7.46, 2.214, 15.886], [9.941, 4.84, 12.287], [1.716, 7.505, 14.993], [4.216, 2.88, 5.35], [6.311, 8.587, 11.732], [5.991, 2.112, 15.182], [0.376, 6.93, 15.628], [3.797, 3.412, 9.889], [1.594, 2.156, 5.744], [10.28, 0.24, 6.097], [2.362, 7.375, 8.768], [4.69, 7.898, 9.69], [2.08, 0.363, 12.752], [8.092, 7.309, 8.286], [8.382, 1.572, 9.44], [6.279, 1.457, 13.701], [7.313, 0.548, 7.184], [3.715, 9.208, 7.543], [8.924, 2.275, 15.178], [8.691, 8.757, 10.42], [5.203, 6.975, 5.901], [9.074, 3.729, 14.481], [8.313, 3.641, 7.87], [4.33, 8.829, 13.343], [7.332, 9.497, 10.881], [0.012, 2.103, 7.895], [10.414, 7.017, 9.608], [4.516, 6.73, 7.341], [3.172, 1.799, 6.021], [5.078, 5.465, 5.276], [3.427, 1.845, 7.632], [1.733, 4.484, 11.024], [7.992, 6.18, 10.619], [3.462, 0.288, 5.465], [4.916, 3.97, 7.588], [5.299, 3.589, 15.077], [6.535, 10.223, 9.727], [9.313, 2.744, 8.763], [0.309, 3.841, 11.375], [0.502, 9.185, 8.203], [3.412, 4.579, 16.066], [4.86, 3.36, 21.877], [2.383, 1.605, 23.634], [5.192, 5.11, 23.688], [10.442, 1.602, 23.689], [2.383, 5.107, 23.635], [8.106, 6.386, 17.881], [9.925, 5.129, 18.387], [3.749, 8.607, 22.161], [7.632, 8.608, 23.633], [6.337, 6.856, 23.263], [1.086, 3.352, 23.264], [4.86, -0.142, 21.878], [2.332, 6.857, 21.676], [1.085, 6.853, 23.263], [3.684, 5.033, 19.886], [0.778, -0.016, 17.914], [1.088, -0.147, 23.264], [9.0, 8.606, 22.161], [8.648, 5.109, 20.073], [6.101, 4.825, 19.871], [10.112, -0.146, 21.876], [1.616, 3.586, 16.068], [7.582, 6.853, 21.676], [3.549, 1.665, 19.972], [2.383, 8.605, 23.634], [0.484, 5.54, 16.584], [7.634, 5.108, 23.636], [0.927, 1.661, 19.791], [3.436, 8.644, 20.078], [7.388, 3.257, 19.59], [6.253, 1.539, 19.15], [2.676, 7.319, 17.922], [1.822, 7.031, 19.634], [2.088, 3.294, 19.51], [3.748, 5.109, 22.162], [6.335, -0.144, 23.264], [5.191, 8.606, 23.688], [7.63, 1.605, 23.633], [4.396, 8.322, 18.032], [10.049, 8.88, 18.278], [10.443, 5.104, 23.686], [2.332, 3.356, 21.678], [7.904, 0.135, 11.948], [8.999, 1.603, 22.162], [8.999, 5.104, 22.161], [5.189, 1.609, 23.69], [8.621, 8.587, 19.946], [0.624, 3.445, 17.984], [0.901, 8.894, 19.863], [10.11, 3.352, 21.878], [8.708, 1.614, 20.032], [3.749, 1.608, 22.161], [7.582, -0.145, 21.677], [10.491, 6.992, 18.774], [6.334, 3.357, 23.265], [10.013, 1.652, 18.26], [7.58, 3.358, 21.678], [5.165, 3.585, 17.456], [2.332, -0.142, 21.676], [10.11, 6.855, 21.874], [7.23, 6.831, 19.524], [5.033, 1.154, 16.068], [5.236, 6.524, 18.742], [7.401, -0.174, 19.574], [8.66, -0.05, 18.03], [4.861, 6.858, 21.875], [10.442, 8.604, 23.688], [2.19, -0.088, 19.528], [1.064, 5.051, 19.766], [4.522, 1.652, 17.984], [2.781, 2.568, 17.656], [5.796, 5.796, 10.07], [3.696, 6.207, 14.086], [3.738, 9.653, 11.11], [7.459, 7.465, 15.748], [8.857, 0.999, 14.125], [0.617, 2.456, 12.266], [3.612, -0.214, 17.989], [2.965, 9.788, 15.097], [6.257, 8.79, 19.03], [4.925, 5.381, 19.42], [4.622, 3.955, 16.254], [10.411, 0.207, 11.192], [9.999, 8.099, 16.4], [6.976, 9.446, 14.086], [8.64, 3.376, 18.116], [10.154, 2.047, 16.183], [4.991, 8.279, 16.234]]}, "run_times": ["melt and quench of 2 cells with the learned potential PET-MAD, 64 runs (161 atoms): 2,542 to 6,473 s each on 4 vCPUs (AMD EPYC, Intel Xeon).", "r²SCAN relaxation, 127 runs (161 atoms): 115 to 875 s each on 16 vCPUs (AMD EPYC, Intel Xeon).", "HSE06 single point, 4 runs (161 atoms): 391 to 465 s each on 16 vCPUs (AMD EPYC)."]}